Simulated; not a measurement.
{"material": "amorphous La₀.₉Ti₀.₁O₁.₅₅ on SiGe", "family": "amorphous insulators on silicon, germanium and other cubic channels", "design": {"channel": "SiGe", "host": "La", "guest": "Ti", "share": 0.1, "nitrogen": 0}, "what": "one periodic stack of amorphous La₀.₉Ti₀.₁O₁.₅₅ and SiGe(001), with two interfaces", "formula": "La38Ti4Ge44O81Si44", "method": "A stack is periodic, with two abrupt interfaces on SiGe(001), and has no native oxide, interlayer, hydrogen or fixed charge. The insulator has just enough extra anions to take the electrons of the faces' cut bonds. The channel is an unstrained, ordered cell of eight atoms, and not a random alloy. The insulator was melted and quenched between the faces by the learned potential PET-MAD, with every mass set to 25 u, under restraints that keep the channel whole, its back bonds free of anions, the anions apart and the film unpolarised. Then r²SCAN relaxed it for up to about eight steps at one k-point, with the channel's inner planes held, and lined up the two sides by the potentials at their atoms. The insulator's edges are medians over 6 cells of the glass alone, which PET-MAD quenched and r²SCAN relaxed. They are from PBE0 with 1/ε∞ of exact exchange, in one snapshot of PET-MAD's zero-point and 300 K vibrations. The channel's edges are HSE06's at r²SCAN's lattice, with the valence edge raised as spin–orbit coupling raises r²SCAN's. The code is our DFT code, but for the channel's lattice and spin–orbit shift and the glass's ε∞, which are VASP's.", "check_against_measurements": {"summary": "This method failed its check, against internal photoemission from one group on 12 channels and photoemission from seven groups on silicon. Between channels, a change in the insulator's conduction edge over the channel's valence edge was 0.68 eV off (root mean square), where 0.5 was allowed and predicting no change gives 0.70. A change of insulator was 0.69 eV off for electrons, against 0.64, and 0.87 for holes, against 0.92. Without silica, both were about twice as far off as predicting no change. Against internal photoemission, the conduction edges of insulators other than silica lay 0.5 eV too low on silicon, on average, and 0.5 eV too high on germanium. Barriers for holes were 0.7 eV too high on average, and Al₂O₃'s and HfO₂'s on silicon 0.9 to 2.3 eV too high. Nine of the alloy channels weren't compared, SiGe among them. The channel's gap, which the barrier for electrons subtracts, is unchecked, as are the density, the permittivity and the bonds.", "properties": {}}, "caveats": ["The potential feels no long-range field, and it sets where the ions near the interface end up, and so the interface's dipole. Melting eight pairs again in r²SCAN moved their mean barriers by up to 0.7 eV, and the standard errors leave that out.", "A stack has a gap if r²SCAN gives it over 0.3 eV at its one k-point. The others are averaged in, and the mean is unsound if they are the majority.", "By our own rule, a cell is partly crystallised if its cations' strongest Bragg peak is over half a perfect crystal's. Glassy ones have 0.15 to 0.4 of it, and some lie between.", "The hybrid's gaps of these glasses can miss those of real films by about 2 eV either way. Silica's is 9.9 eV against a measured 8.9 (Afanas'ev and Stesmans, 2000)."], "this_stack": {"electron_barrier_ev": 2.023, "hole_barrier_ev": 2.211, "r2scan_gap_at_one_k_point_ev": 1.133}, "mean_of_all_stacks": {"electron_barrier_ev": 2.375, "hole_barrier_ev": 1.857, "percent_with_a_gap": 90.0}, "partly_crystallised": false, "strongest_bragg_peak_of_the_cations": 0.3, "mean_atom_of_the_channel_faces": {"bonds_to_insulator_anions": 2.0, "bonds_to_insulator_cations": 0.0, "bonds_along_the_face": 0.0, "share_with_under_four_bonds": 0.0}, "largest_force_left_ev_angstrom": 0.127, "quench_ps": 14.4, "structure_from_learned_potential": {"lattice_angstrom": [[11.106, 0.0, 0.0], [0.0, 11.106, 0.0], [0.0, 0.0, 32.069]], "sites_fractional": [["Si", 0.0209, 0.018, 0.4351], ["Ge", 0.2381, 0.2301, 0.43], ["Si", 0.9755, 0.4794, 0.433], ["Ge", 0.2724, 0.7584, 0.4349], ["Si", 0.4799, 0.9715, 0.4375], ["Ge", 0.766, 0.2639, 0.4304], ["Si", 0.5208, 0.5109, 0.4298], ["Ge", 0.7227, 0.7351, 0.4372], ["Si", 0.1179, 0.3749, 0.3904], ["Ge", 0.3853, 0.1152, 0.3908], ["Si", 0.1228, 0.8727, 0.3933], ["Ge", 0.3836, 0.6237, 0.3886], ["Si", 0.6248, 0.3744, 0.3877], ["Ge", 0.8847, 0.1216, 0.3896], ["Si", 0.6157, 0.8727, 0.3913], ["Ge", 0.8755, 0.6278, 0.3925], ["Si", 0.0031, 0.2493, 0.3459], ["Ge", 0.246, 0.9975, 0.3475], ["Si", 0.0031, 0.7499, 0.3486], ["Ge", 0.2461, 0.5006, 0.3475], ["Si", 0.5024, 0.2471, 0.3468], ["Ge", 0.7455, 0.9992, 0.3483], ["Si", 0.503, 0.7503, 0.3455], ["Ge", 0.749, 0.5037, 0.3464], ["Si", 0.1223, 0.125, 0.303], ["Ge", 0.3778, 0.375, 0.303], ["Si", 0.1223, 0.625, 0.303], ["Ge", 0.3778, 0.875, 0.303], ["Si", 0.6223, 0.125, 0.303], ["Ge", 0.8778, 0.375, 0.303], ["Si", 0.6223, 0.625, 0.303], ["Ge", 0.8778, 0.875, 0.303], ["Si", 0.0027, 0.0, 0.2597], ["Ge", 0.2472, 0.25, 0.2597], ["Si", 0.0027, 0.5, 0.2597], ["Ge", 0.2472, 0.75, 0.2597], ["Si", 0.5027, 0.0, 0.2597], ["Ge", 0.7472, 0.25, 0.2597], ["Si", 0.5027, 0.5, 0.2597], ["Ge", 0.7472, 0.75, 0.2597], ["Si", 0.1223, 0.375, 0.2164], ["Ge", 0.3778, 0.125, 0.2164], ["Si", 0.1223, 0.875, 0.2164], ["Ge", 0.3778, 0.625, 0.2164], ["Si", 0.6223, 0.375, 0.2164], ["Ge", 0.8778, 0.125, 0.2164], ["Si", 0.6223, 0.875, 0.2164], ["Ge", 0.8778, 0.625, 0.2164], ["Si", 0.0027, 0.25, 0.1732], ["Ge", 0.2472, 0.0, 0.1732], ["Si", 0.0027, 0.75, 0.1732], ["Ge", 0.2472, 0.5, 0.1732], ["Si", 0.5027, 0.25, 0.1732], ["Ge", 0.7472, 0.0, 0.1732], ["Si", 0.5027, 0.75, 0.1732], ["Ge", 0.7472, 0.5, 0.1732], ["Si", 0.1223, 0.125, 0.1299], ["Ge", 0.3778, 0.375, 0.1299], ["Si", 0.1223, 0.625, 0.1299], ["Ge", 0.3778, 0.875, 0.1299], ["Si", 0.6223, 0.125, 0.1299], ["Ge", 0.8778, 0.375, 0.1299], ["Si", 0.6223, 0.625, 0.1299], ["Ge", 0.8778, 0.875, 0.1299], ["Si", 0.9979, 0.0049, 0.087], ["Ge", 0.2505, 0.2478, 0.0879], ["Si", 0.0047, 0.5007, 0.0858], ["Ge", 0.2484, 0.7501, 0.0851], ["Si", 0.5085, 0.9955, 0.0861], ["Ge", 0.7506, 0.2479, 0.0831], ["Si", 0.5096, 0.4987, 0.0862], ["Ge", 0.7533, 0.7446, 0.0859], ["Si", 0.1287, 0.3754, 0.0449], ["Ge", 0.3847, 0.1249, 0.0456], ["Si", 0.1124, 0.8777, 0.0451], ["Ge", 0.398, 0.6356, 0.0434], ["Si", 0.6283, 0.3773, 0.0395], ["Ge", 0.8885, 0.1294, 0.0378], ["Si", 0.6339, 0.8733, 0.0425], ["Ge", 0.8899, 0.6273, 0.0403], ["Si", 0.0354, 0.2427, 0.9972], ["Ge", 0.2292, 0.0199, 0.0066], ["Si", 0.9894, 0.774, 0.9964], ["Ge", 0.2823, 0.4872, 0.0061], ["Si", 0.4833, 0.2654, 0.0018], ["Ge", 0.7738, 0.9781, 0.9959], ["Si", 0.5431, 0.7342, 0.9967], ["Ge", 0.7501, 0.5175, 0.9942], ["La", 0.6522, 0.047, 0.6217], ["O", 0.2401, 0.6857, 0.4826], ["O", 0.5881, 0.4737, 0.7526], ["O", 0.5151, 0.7754, 0.7456], ["La", 0.882, 0.4408, 0.5289], ["O", 0.0326, 0.2164, 0.6988], ["O", 0.9183, 0.157, 0.7824], ["O", 0.7323, 0.3161, 0.6856], ["O", 0.3601, 0.6978, 0.7989], ["O", 0.0619, 0.9052, 0.7861], ["Ti", 0.8934, 0.5685, 0.816], ["La", 0.4245, 0.9326, 0.5446], ["O", 0.4138, 0.4498, 0.8368], ["O", 0.3456, 0.0355, 0.7792], ["La", 0.0699, 0.7353, 0.7428], ["O", 0.0334, 0.6597, 0.8101], ["La", 0.2236, 0.469, 0.5049], ["O", 0.1277, 0.116, 0.4472], ["La", 0.5395, 0.5933, 0.5287], ["O", 0.6798, 0.5749, 0.6681], ["O", 0.5334, 0.026, 0.4805], ["O", 0.3082, 0.2599, 0.719], ["O", 0.1369, 0.1418, 0.9825], ["La", 0.2855, 0.76, 0.9337], ["O", 0.8716, 0.382, 0.449], ["La", 0.0738, 0.8429, 0.854], ["O", 0.3907, 0.4539, 0.5499], ["O", 0.4565, 0.4533, 0.47], ["O", 0.3889, 0.661, 0.6775], ["O", 0.6733, 0.6303, 0.5819], ["La", 0.5242, 0.0035, 0.7306], ["O", 0.6319, 0.1257, 0.5564], ["La", 0.2267, 0.5429, 0.8224], ["O", 0.8318, 0.7793, 0.6298], ["Ti", 0.7677, 0.4268, 0.8903], ["La", 0.5162, 0.2594, 0.5171], ["O", 0.2822, 0.2651, 0.4819], ["O", 0.7326, 0.7936, 0.4879], ["O", 0.5181, 0.13, 0.672], ["La", 0.4313, 0.8898, 0.8303], ["O", 0.0241, 0.5333, 0.4767], ["O", 0.712, 0.0042, 0.9457], ["O", 0.2637, 0.8267, 0.7234], ["La", 0.6309, 0.1583, 0.9004], ["O", 0.9625, 0.9188, 0.7021], ["O", 0.4553, 0.369, 0.6344], ["La", 0.5117, 0.3267, 0.7064], ["O", 0.865, 0.8429, 0.8624], ["O", 0.5157, 0.2083, 0.9575], ["O", 0.5474, 0.7461, 0.8619], ["La", 0.0076, 0.2762, 0.8365], ["O", 0.9399, 0.6276, 0.6989], ["La", 0.3966, 0.3876, 0.9069], ["O", 0.2664, 0.5388, 0.9534], ["O", 0.9078, 0.6516, 0.5567], ["La", 0.3133, 0.5194, 0.6128], ["O", 0.4173, 0.7036, 0.5856], ["La", 0.566, 0.5932, 0.8103], ["La", 0.573, 0.7277, 0.6369], ["La", 0.9873, 0.5993, 0.6277], ["O", 0.7442, 0.5463, 0.8502], ["O", 0.2192, 0.9203, 0.5425], ["O", 0.815, 0.4956, 0.9431], ["O", 0.2139, 0.0109, 0.6694], ["La", 0.8408, 0.1467, 0.7154], ["O", 0.902, 0.8984, 0.5602], ["La", 0.8224, 0.0002, 0.8166], ["O", 0.6167, 0.6102, 0.4503], ["O", 0.6557, 0.8729, 0.5707], ["O", 0.1299, 0.4375, 0.6478], ["O", 0.1827, 0.6563, 0.8815], ["La", 0.0041, 0.2737, 0.6237], ["O", 0.1928, 0.3444, 0.8913], ["La", 0.1588, 0.1292, 0.5289], ["O", 0.3805, 0.3656, 0.9884], ["La", 0.6967, 0.8151, 0.903], ["O", 0.1561, 0.5717, 0.5631], ["O", 0.5507, 0.1891, 0.761], ["O", 0.639, 0.8972, 0.6743], ["Ti", 0.3661, 0.7049, 0.7362], ["O", 0.6431, 0.6359, 0.9798], ["La", 0.3838, 0.2404, 0.8011], ["O", 0.3615, 0.1402, 0.5555], ["La", 0.7862, 0.8026, 0.7117], ["O", 0.7358, 0.9736, 0.752], ["O", 0.0638, 0.0784, 0.8641], ["La", 0.2231, 0.1118, 0.9045], ["O", 0.1829, 0.3345, 0.795], ["O", 0.6537, 0.4147, 0.5407], ["O", 0.4141, 0.1872, 0.8726], ["La", 0.148, 0.3834, 0.7233], ["O", 0.2645, 0.9601, 0.9575], ["La", 0.2882, 0.8301, 0.6445], ["O", 0.8545, 0.1093, 0.6382], ["O", 0.0686, 0.7172, 0.9593], ["La", 0.9984, 0.9559, 0.6302], ["La", 0.3345, 0.1527, 0.6313], ["O", 0.9926, 0.3162, 0.9576], ["O", 0.2285, 0.5822, 0.7439], ["La", 0.0616, 0.4988, 0.9276], ["La", 0.6683, 0.4238, 0.6169], ["O", 0.9614, 0.9795, 0.4785], ["O", 0.9248, 0.443, 0.7824], ["O", 0.4271, 0.962, 0.6154], ["O", 0.9557, 0.4764, 0.8662], ["O", 0.8068, 0.2717, 0.8738], ["Ti", 0.7972, 0.7717, 0.5747], ["O", 0.6144, 0.3873, 0.9011], ["O", 0.7179, 0.2074, 0.4785], ["O", 0.8736, 0.4258, 0.6022], ["O", 0.1072, 0.7725, 0.6174], ["O", 0.1229, 0.1234, 0.6001], ["La", 0.1593, 0.0437, 0.7383], ["La", 0.7816, 0.4887, 0.7252], ["O", 0.637, 0.9873, 0.8559], ["O", 0.3794, 0.873, 0.4544], ["O", 0.4903, 0.7915, 0.9547], ["O", 0.2773, 0.9057, 0.8757], ["La", 0.0904, 0.7594, 0.5346], ["La", 0.7532, 0.0026, 0.5099], ["O", 0.7948, 0.6552, 0.777], ["O", 0.0478, 0.3168, 0.5404], ["O", 0.8789, 0.8577, 0.9782]]}, "structure_after_r2scan": {"lattice_angstrom": [[11.106, 0.0, 0.0], [0.0, 11.106, 0.0], [0.0, 0.0, 32.069]], "sites_fractional": [["Si", 0.0136, 0.0169, 0.4347], ["Ge", 0.2274, 0.2298, 0.4305], ["Si", 0.9677, 0.4782, 0.4323], ["Ge", 0.2664, 0.7633, 0.4326], ["Si", 0.4737, 0.9739, 0.4371], ["Ge", 0.7582, 0.2637, 0.4292], ["Si", 0.5154, 0.513, 0.4286], ["Ge", 0.7163, 0.7359, 0.4364], ["Si", 0.1132, 0.3747, 0.3902], ["Ge", 0.3793, 0.1201, 0.3916], ["Si", 0.1173, 0.874, 0.3924], ["Ge", 0.3792, 0.6268, 0.3876], ["Si", 0.6198, 0.3747, 0.3871], ["Ge", 0.8794, 0.1225, 0.3894], ["Si", 0.6118, 0.8739, 0.3912], ["Ge", 0.8715, 0.6299, 0.3926], ["Si", 0.0003, 0.2479, 0.3454], ["Ge", 0.2448, 0.9976, 0.3474], ["Si", 0.0006, 0.749, 0.3478], ["Ge", 0.2442, 0.4988, 0.3471], ["Si", 0.4996, 0.2465, 0.3464], ["Ge", 0.7438, 0.9976, 0.3477], ["Si", 0.5016, 0.7507, 0.3449], ["Ge", 0.7477, 0.5028, 0.3462], ["Si", 0.1223, 0.125, 0.303], ["Ge", 0.3778, 0.375, 0.303], ["Si", 0.1223, 0.625, 0.303], ["Ge", 0.3778, 0.875, 0.303], ["Si", 0.6223, 0.125, 0.303], ["Ge", 0.8778, 0.375, 0.303], ["Si", 0.6223, 0.625, 0.303], ["Ge", 0.8778, 0.875, 0.303], ["Si", 0.0027, 0.0, 0.2597], ["Ge", 0.2472, 0.25, 0.2597], ["Si", 0.0027, 0.5, 0.2597], ["Ge", 0.2472, 0.75, 0.2597], ["Si", 0.5027, 0.0, 0.2597], ["Ge", 0.7472, 0.25, 0.2597], ["Si", 0.5027, 0.5, 0.2597], ["Ge", 0.7472, 0.75, 0.2597], ["Si", 0.1223, 0.375, 0.2164], ["Ge", 0.3778, 0.125, 0.2164], ["Si", 0.1223, 0.875, 0.2164], ["Ge", 0.3778, 0.625, 0.2164], ["Si", 0.6223, 0.375, 0.2164], ["Ge", 0.8778, 0.125, 0.2164], ["Si", 0.6223, 0.875, 0.2164], ["Ge", 0.8778, 0.625, 0.2164], ["Si", 0.0027, 0.25, 0.1732], ["Ge", 0.2472, 0.0, 0.1732], ["Si", 0.0027, 0.75, 0.1732], ["Ge", 0.2472, 0.5, 0.1732], ["Si", 0.5027, 0.25, 0.1732], ["Ge", 0.7472, 0.0, 0.1732], ["Si", 0.5027, 0.75, 0.1732], ["Ge", 0.7472, 0.5, 0.1732], ["Si", 0.1223, 0.125, 0.1299], ["Ge", 0.3778, 0.375, 0.1299], ["Si", 0.1223, 0.625, 0.1299], ["Ge", 0.3778, 0.875, 0.1299], ["Si", 0.6223, 0.125, 0.1299], ["Ge", 0.8778, 0.375, 0.1299], ["Si", 0.6223, 0.625, 0.1299], ["Ge", 0.8778, 0.875, 0.1299], ["Si", 0.9962, 0.0043, 0.0866], ["Ge", 0.2525, 0.2455, 0.0878], ["Si", 0.0039, 0.4998, 0.0862], ["Ge", 0.2466, 0.7509, 0.0857], ["Si", 0.5064, 0.9967, 0.0865], ["Ge", 0.7502, 0.2474, 0.0838], ["Si", 0.5064, 0.4997, 0.0868], ["Ge", 0.7538, 0.7444, 0.0863], ["Si", 0.1269, 0.3721, 0.0459], ["Ge", 0.3829, 0.1202, 0.0436], ["Si", 0.1099, 0.8747, 0.0449], ["Ge", 0.3907, 0.6336, 0.044], ["Si", 0.6238, 0.3752, 0.0411], ["Ge", 0.8829, 0.127, 0.0372], ["Si", 0.6313, 0.8736, 0.0443], ["Ge", 0.8876, 0.6248, 0.04], ["Si", 0.0333, 0.2397, 0.9987], ["Ge", 0.2257, 0.0132, 0.0052], ["Si", 0.9845, 0.7735, 0.9959], ["Ge", 0.2761, 0.485, 0.0068], ["Si", 0.4812, 0.2663, 0.0018], ["Ge", 0.7652, 0.9755, 0.9952], ["Si", 0.5369, 0.7351, 0.0007], ["Ge", 0.7395, 0.5159, 0.9967], ["La", 0.629, 0.047, 0.62], ["O", 0.2282, 0.6918, 0.4798], ["O", 0.5654, 0.4847, 0.7579], ["O", 0.4572, 0.8061, 0.749], ["La", 0.8621, 0.4322, 0.5283], ["O", 0.0052, 0.2114, 0.6995], ["O", 0.8939, 0.1427, 0.7835], ["O", 0.7133, 0.3293, 0.6873], ["O", 0.3424, 0.6717, 0.7995], ["O", 0.0148, 0.896, 0.7908], ["Ti", 0.8694, 0.5733, 0.8184], ["La", 0.4004, 0.931, 0.5449], ["O", 0.3767, 0.4266, 0.837], ["O", 0.3112, 0.0319, 0.7798], ["La", 0.0293, 0.7217, 0.7466], ["O", 0.0157, 0.6528, 0.8161], ["La", 0.2234, 0.4804, 0.4999], ["O", 0.1216, 0.1125, 0.447], ["La", 0.5276, 0.5946, 0.5283], ["O", 0.652, 0.5845, 0.6697], ["O", 0.5243, 0.0269, 0.4807], ["O", 0.2932, 0.276, 0.7175], ["O", 0.1343, 0.1389, 0.9829], ["La", 0.2962, 0.7513, 0.927], ["O", 0.8617, 0.3829, 0.447], ["La", 0.0489, 0.8298, 0.8597], ["O", 0.3779, 0.4524, 0.5482], ["O", 0.4458, 0.456, 0.4679], ["O", 0.3602, 0.6653, 0.6798], ["O", 0.6552, 0.6329, 0.5825], ["La", 0.4897, 0.0112, 0.7268], ["O", 0.6255, 0.1351, 0.5559], ["La", 0.194, 0.5248, 0.8225], ["O", 0.8119, 0.7848, 0.6288], ["Ti", 0.7466, 0.4321, 0.8903], ["La", 0.5009, 0.2608, 0.5177], ["O", 0.2635, 0.2696, 0.4826], ["O", 0.7269, 0.7959, 0.4867], ["O", 0.5048, 0.1445, 0.669], ["La", 0.4084, 0.8725, 0.8244], ["O", 0.0152, 0.5276, 0.4767], ["O", 0.6994, 0.999, 0.9457], ["O", 0.2155, 0.8146, 0.7273], ["La", 0.6122, 0.1463, 0.8968], ["O", 0.9501, 0.9123, 0.7018], ["O", 0.4371, 0.3845, 0.6349], ["La", 0.4901, 0.3411, 0.7079], ["O", 0.8414, 0.8273, 0.8655], ["O", 0.5193, 0.2191, 0.9567], ["O", 0.489, 0.7324, 0.8718], ["La", 0.9757, 0.2657, 0.8369], ["O", 0.9201, 0.618, 0.6956], ["La", 0.3747, 0.3724, 0.9081], ["O", 0.2571, 0.5337, 0.9544], ["O", 0.8867, 0.654, 0.5553], ["La", 0.291, 0.5209, 0.6101], ["O", 0.398, 0.7014, 0.5813], ["La", 0.5281, 0.561, 0.8226], ["La", 0.543, 0.7311, 0.6347], ["La", 0.9686, 0.5975, 0.6256], ["O", 0.7258, 0.567, 0.853], ["O", 0.1958, 0.9224, 0.5381], ["O", 0.7896, 0.4857, 0.9447], ["O", 0.2235, 0.0194, 0.6786], ["La", 0.8097, 0.1547, 0.7161], ["O", 0.8817, 0.9024, 0.5597], ["La", 0.8075, 0.9693, 0.8114], ["O", 0.6126, 0.6095, 0.4497], ["O", 0.6338, 0.8736, 0.5675], ["O", 0.1092, 0.4295, 0.6447], ["O", 0.1696, 0.6418, 0.8825], ["La", 0.9763, 0.2673, 0.6225], ["O", 0.1703, 0.3421, 0.8905], ["La", 0.1377, 0.1273, 0.5301], ["O", 0.3732, 0.3619, 0.9903], ["La", 0.6659, 0.8065, 0.903], ["O", 0.1381, 0.5649, 0.5586], ["O", 0.5201, 0.1932, 0.7603], ["O", 0.6077, 0.8961, 0.6729], ["Ti", 0.3294, 0.7005, 0.7382], ["O", 0.6376, 0.6384, 0.9836], ["La", 0.3501, 0.2301, 0.8005], ["O", 0.3456, 0.1393, 0.5559], ["La", 0.7656, 0.8085, 0.7068], ["O", 0.7079, 0.9754, 0.7477], ["O", 0.0415, 0.0735, 0.8655], ["La", 0.2046, 0.098, 0.9028], ["O", 0.1478, 0.3143, 0.7931], ["O", 0.6398, 0.4173, 0.5402], ["O", 0.3954, 0.1774, 0.8749], ["La", 0.1218, 0.3798, 0.7209], ["O", 0.2565, 0.9494, 0.9564], ["La", 0.2593, 0.837, 0.6499], ["O", 0.8273, 0.1031, 0.6403], ["O", 0.0579, 0.7167, 0.9576], ["La", 0.9723, 0.952, 0.6283], ["La", 0.3155, 0.1572, 0.6334], ["O", 0.9861, 0.3173, 0.9608], ["O", 0.1925, 0.5752, 0.7458], ["La", 0.0501, 0.4967, 0.9268], ["La", 0.649, 0.4301, 0.6183], ["O", 0.9526, 0.9788, 0.478], ["O", 0.8921, 0.4457, 0.7844], ["O", 0.4035, 0.957, 0.6164], ["O", 0.9266, 0.4699, 0.8679], ["O", 0.7765, 0.2728, 0.8758], ["Ti", 0.7765, 0.7733, 0.5734], ["O", 0.5845, 0.4095, 0.8914], ["O", 0.708, 0.2104, 0.4772], ["O", 0.853, 0.4276, 0.6022], ["O", 0.0902, 0.7721, 0.6147], ["O", 0.107, 0.1147, 0.6032], ["La", 0.1186, 0.0339, 0.7426], ["La", 0.7557, 0.502, 0.7273], ["O", 0.6146, 0.9672, 0.856], ["O", 0.3731, 0.8747, 0.4529], ["O", 0.4861, 0.7956, 0.9591], ["O", 0.2549, 0.8982, 0.8731], ["La", 0.0695, 0.7591, 0.5323], ["La", 0.741, 0.0073, 0.5096], ["O", 0.801, 0.6756, 0.7753], ["O", 0.9941, 0.2834, 0.5446], ["O", 0.873, 0.8581, 0.9797]]}, "definitions": "The barrier for holes is the channel's valence edge less the insulator's, and that for electrons is the insulator's conduction edge less the channel's. By our own rule, the glass's valence edge passes over one filled level for every 20 anions, which in oxides usually puts it 0.2 to 0.7 eV under the highest, and with nitrogen can put it further. Its conduction edge passes over up to as many empty levels that are spread over fewer than ten atoms.", "run_times": ["r²SCAN and HSE06 on the channel's crystal in our DFT code (8 atoms): 40 s on 16 vCPUs (AMD EPYC).", "melt, quench and vibrations of the glass with PET-MAD, 6 runs (92 atoms): 1,781 to 1,910 s each on 4 vCPUs (AMD EPYC).", "r²SCAN relaxation of the glass in our DFT code, 6 runs (92 atoms): 167 to 620 s each on 16 vCPUs (AMD EPYC).", "levels of the glass in our DFT code, once with HSE06 and twice with dielectric-dependent PBE0, 6 runs (92 atoms): 241 to 458 s each on 16 vCPUs (AMD EPYC, Intel Xeon).", "melt and quench of the insulator on the channel with PET-MAD, 10 runs (211 atoms): 438 to 1,113 s each on 16 vCPUs (AMD EPYC, Intel Xeon).", "r²SCAN relaxation of the stack in our DFT code, 10 runs (211 atoms): 295 to 968 s each on 16 vCPUs (Intel Xeon)."]}